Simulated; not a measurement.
{"formula": "Sc3CP", "space_group": "Cmcm", "property": "magnetic ground state among collinear orders", "method": {"name": "r²SCAN", "program": "dft", "known_error": "On metals with no moment on V to Ni or in an f shell in our tests, it told rightly whether a magnet has a net moment or is an antiferromagnet in 4 of 7, gave moments to 7 of 18 that have no magnetic order, and made weak magnets' moments several times too large. Its competing phases and elements may have used any of our builds. Put on one zero, their energies agreed within 0.13 meV per atom in nine of ten, but about one magnetic run in fifty ended in another state."}, "notes": ["The moments are spins alone, and a site's is that within a sphere whose radius is about 0.4 of its atom's shortest bond.", "A label such as Sc1 counts that element's sites, in the structure's order."], "caution": "Some of these results are doubtful; see the notes after them.", "values": {"magnetic_order": "antiferromagnetic", "kind_of_order_is_decided_in_this_method": true, "net_moment_μB_per_formula_unit": 0.0, "site_moments_μB": {"Sc1": [0.07, -0.07], "Sc2": [0.13, -0.13]}, "list_of_orders": [{"order": "the ground state's order", "energy_meV_per_magnetic_atom": -10.9}, {"order": "parallel spins", "energy_meV_per_magnetic_atom": 0}, {"order": "no moments", "energy_meV_per_magnetic_atom": 37}]}, "structure": {"cell": {"a": 3.508, "b": 11.132, "c": 8.53}, "sites": [["Sc", "4c", 0, 0.0669, 0.25], ["Sc", "8f", 0, 0.371, 0.0578], ["C", "4a", 0, 0, 0], ["P", "4c", 0, 0.7455, 0.25]], "relaxed_in": "r²SCAN", "starting_structure": "a calculated one, made by putting other elements into a structure from the Materials Project or the Crystallography Open Database and relaxing it with the learned potential PET-OMat"}, "ground_state": {"method": "r²SCAN", "program": "dft", "energy_above_hull_meV_per_atom": 0}, "notes_on_the_results": {"notes": ["By their coarse meshes of k-points, the list's energies can be several meV off.", "Spins are opposed in all of the Sc2–Sc2 pairs at 3.04 Å and in none at 3.28 Å. The spins form (010) layers 2.7 to 2.9 Å apart, two up and two down. Only some starts reach its moments, and DFT often gives such a metal moments that the real one lacks, so this one's may not be real.", "This is the lowest state found from seven collinear starts. The list's distances and energies, per magnetic atom, are from rougher runs with fewer k-points, on the structure relaxed from parallel spins. With the two compared states relaxed and with the full k-points, this state lies 11.7 meV per magnetic atom below parallel spins. Most of the moment lies outside the spheres of the atoms that count as magnetic, so these energies aren't couplings between those atoms' spins. The atoms that count as magnetic here are 2/3 of the Sc."]}}